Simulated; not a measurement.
{"formula": "C5H5ClN2", "space_group": "P2_1/c", "property": "band gap", "method": {"name": "HSE06, without phonons or spin–orbit coupling, but for the values that name the coupling", "program": "dft", "known_error": ""}, "notes": ["HSE06's band edges were sought on its k-mesh, at points where the ground state's bands lie at or near their edges, and where its own levels pointed to a narrower gap. So a place that symmetry doesn't fix is usually taken from those bands, and is only rough.", "Coordinates of k are in the reciprocal axes of the conventional cell."], "caution": "The crystal's structure or ground state is in some doubt; see the notes after the results.", "structure": {"cell": {"a": 6.52, "b": 7.435, "c": 11.988, "beta": 107.66}, "sites": [["C", "4e", 0.0185, 0.1279, 0.2549], ["C", "4e", 0.065, 0.6406, 0.366], ["C", "4e", 0.057, 0.2207, 0.0713], ["C", "4e", 0.2629, 0.2116, 0.6294], ["C", "4e", 0.3272, 0.2309, 0.7521], ["H", "4e", -0.0029, 0.2315, 0.9767], ["H", "4e", 0.0703, 0.5656, 0.1923], ["H", "4e", 0.2235, 0.5872, 0.4105], ["H", "4e", 0.3454, 0.1512, 0.4829], ["H", "4e", 0.5425, 0.1078, 0.6145], ["N", "4e", 0.2135, 0.1925, 0.3124], ["N", "4e", 0.386, 0.1297, 0.5711], ["Cl", "4e", 0.4207, 0.6478, 0.6681]], "relaxed_in": "r²SCAN+rVV10", "starting_structure": "a measured one from the Crystallography Open Database"}, "values": {"band_gap_eV": 3.95, "gap_type": "indirect, but nearly direct", "valence_top_at": "Γ", "conduction_bottom_at": "near k = (0.22, 0.22, −0.11)", "least_direct_gap_eV": 3.97, "least_direct_gap_at": "Γ", "band_gap_with_spin_orbit_eV": 3.95}, "ground_state": {"method": "r²SCAN+rVV10", "program": "dft", "energy_above_hull_meV_per_atom": 284, "band_gap_eV": 3.15, "magnetic_order": "none"}, "notes_on_the_results": {"notes": ["At their nearest, the two edges' k-points lie 0.28 Å⁻¹ apart.", "Spin–orbit coupling doesn't change the gap in r²SCAN on this structure, and so is taken not to change HSE06's.", "The remaining notes are on the crystal's structure and ground state.", "Its volume ends 8% smaller and its cell's b ends 7% shorter than in the measured structure from which it began. The calculation leaves out thermal and zero-point expansion.", "Another structure of this formula, a measured one (COD 2230214) in space group P2_1/c too, made of separate C₅H₅N₂Cl molecules whose atoms are bonded differently, lies 8 meV per atom below the crystal."]}, "run_times": {"this_property": ["HSE06 single point with band energies (52 atoms, 12 k-points, bands at 9 k-points): 44 s on 16 vCPUs (Intel Xeon).", "r²SCAN single point, 2 runs (52 atoms): 10 s (24 k-points) and 10 s (72 k-points) on 16 vCPUs.", "r²SCAN single point with band energies, 3 runs (52 atoms, 24 k-points): from 7 s (bands at 29 k-points) to 22 s (bands at 75 k-points) on 16 vCPUs, summing to 44 s.", "r²SCAN+SOC single point with band energies (52 atoms, 24 k-points, with a search for the band edges over many further k-points): 43 s on 16 vCPUs (Intel Xeon).", "Together these used 40 vCPU-minutes.", "Of these, the runs added for a study of the band edges with spin–orbit coupling (methods run: r²SCAN, r²SCAN+SOC) used 29 vCPU-minutes.", "A calculation may also rest on runs that weren't added for it."]}}